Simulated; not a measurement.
{"material": "amorphous Al₀.₆Mg₀.₄O₁.₃ on Si", "family": "amorphous insulators on silicon, germanium and other cubic channels", "design": {"channel": "Si", "host": "Al", "guest": "Mg", "share": 0.4, "nitrogen": 0}, "what": "one cell of amorphous Al₀.₆Mg₀.₄O₁.₃", "formula": "Al34Mg23O74", "method": "Quenched from the melt with the learned potential PET-MAD, which also gave the vibrations, and relaxed with its cell in r²SCAN (our DFT code). The gap with vibrations is from one snapshot, so its difference from the gap at rest is noisy. A gap is at Γ. It passes over one filled level for every 20 anions, and up to as many empty ones that are spread over fewer than ten atoms. The optical permittivity is from r²SCAN in VASP.", "check_against_measurements": {"summary": "This method failed its check, against internal photoemission from one group on 12 channels and photoemission from seven groups on silicon. Between channels, a change in the insulator's conduction edge over the channel's valence edge was 0.68 eV off (root mean square), where 0.5 was allowed and predicting no change gives 0.70. A change of insulator was 0.69 eV off for electrons, against 0.64, and 0.87 for holes, against 0.92. Without silica, both were about twice as far off as predicting no change. Against internal photoemission, the conduction edges of insulators other than silica lay 0.5 eV too low on silicon, on average, and 0.5 eV too high on germanium. Barriers for holes were 0.7 eV too high on average, and Al₂O₃'s and HfO₂'s on silicon 0.9 to 2.3 eV too high. Nine of the alloy channels weren't compared, SiGe among them. The channel's gap, which the barrier for electrons subtracts, is unchecked, as are the density, the permittivity and the bonds.", "properties": {}}, "caveats": ["By our own rule, a cell is partly crystallised if its cations' strongest Bragg peak is over half a perfect crystal's. Glassy ones have 0.15 to 0.4 of it, and some lie between.", "The hybrid's gaps of these glasses can miss those of real films by about 2 eV either way. Silica's is 9.9 eV against a measured 8.9 (Afanas'ev and Stesmans, 2000)."], "quench_ps": 14.7, "partly_crystallised": false, "density_g_cm3": 2.858, "optical_permittivity_zz": 2.663, "gap_ev": {"r2scan": 3.952, "hse06": 5.003, "dielectric_dependent_pbe0": 6.977, "dielectric_dependent_pbe0_with_vibrations": 6.869}, "cations": {"Al": {"anions_around": 4.235, "median_bond_angstrom": 1.775}, "Mg": {"anions_around": 4.652, "median_bond_angstrom": 2.043}}, "largest_force_left_ev_angstrom": 0.072, "structure_from_learned_potential": {"lattice_angstrom": [[11.576, 0.0, 0.0], [0.0, 11.576, 0.0], [0.0, 0.0, 11.576]], "sites_fractional": [["Al", 0.5921, 0.0109, 0.2968], ["Al", 0.667, 0.939, 0.8026], ["Mg", 0.6864, 0.6563, 0.8029], ["O", 0.7503, 0.2764, 0.2597], ["O", 0.3162, 0.2203, 0.4081], ["Al", 0.8389, 0.3267, 0.1445], ["Al", 0.8594, 0.5509, 0.9792], ["Al", 0.1998, 0.5913, 0.3668], ["Mg", 0.4823, 0.26, 0.36], ["O", 0.4996, 0.0942, 0.3803], ["O", 0.9474, 0.5377, 0.625], ["Al", 0.6011, 0.2968, 0.602], ["O", 0.6944, 0.4759, 0.9431], ["O", 0.5869, 0.5681, 0.1367], ["O", 0.6634, 0.0539, 0.9044], ["O", 0.5848, 0.8045, 0.0793], ["O", 0.0918, 0.9551, 0.1281], ["O", 0.0614, 0.9252, 0.495], ["Mg", 0.2778, 0.683, 0.1277], ["O", 0.8541, 0.633, 0.8429], ["Al", 0.9267, 0.5787, 0.482], ["O", 0.3283, 0.4571, 0.8058], ["Mg", 0.0644, 0.4878, 0.1464], ["O", 0.7293, 0.2713, 0.7834], ["O", 0.5231, 0.8764, 0.2765], ["Al", 0.8061, 0.1352, 0.2825], ["O", 0.4148, 0.6887, 0.2265], ["O", 0.8284, 0.4788, 0.1353], ["O", 0.4515, 0.7977, 0.5151], ["Mg", 0.1186, 0.8136, 0.7509], ["O", 0.1021, 0.6328, 0.7771], ["Mg", 0.8364, 0.0837, 0.9905], ["O", 0.246, 0.6121, 0.9794], ["Al", 0.4356, 0.3094, 0.0649], ["O", 0.9879, 0.3251, 0.1838], ["Mg", 0.7785, 0.8374, 0.3657], ["Mg", 0.8012, 0.7996, 0.6098], ["Mg", 0.4426, 0.8962, 0.1032], ["O", 0.5454, 0.9079, 0.7142], ["O", 0.4258, 0.4518, 0.0112], ["Al", 0.5605, 0.7336, 0.214], ["Al", 0.174, 0.2539, 0.0618], ["O", 0.5057, 0.3552, 0.4946], ["O", 0.6257, 0.0672, 0.1621], ["Mg", 0.8548, 0.2406, 0.6694], ["Al", 0.5802, 0.099, 0.0261], ["O", 0.1851, 0.1834, 0.1948], ["O", 0.5476, 0.2426, 0.9875], ["O", 0.9125, 0.1962, 0.3861], ["Al", 0.0195, 0.3269, 0.8776], ["Al", 0.2706, 0.4638, 0.9552], ["Al", 0.3434, 0.1001, 0.9234], ["O", 0.289, 0.8416, 0.0778], ["Al", 0.3523, 0.0721, 0.4145], ["Mg", 0.3796, 0.8144, 0.3534], ["Al", 0.9401, 0.9412, 0.1672], ["O", 0.7316, 0.0292, 0.3616], ["Al", 0.0045, 0.0747, 0.4706], ["O", 0.5315, 0.5971, 0.848], ["O", 0.3166, 0.4831, 0.3791], ["Al", 0.3291, 0.7269, 0.5665], ["O", 0.8483, 0.8946, 0.049], ["O", 0.7738, 0.9498, 0.696], ["Al", 0.0404, 0.2283, 0.2915], ["O", 0.7153, 0.8149, 0.8762], ["O", 0.2334, 0.3499, 0.6164], ["Al", 0.5579, 0.5276, 0.9856], ["O", 0.3989, 0.1488, 0.7895], ["Al", 0.179, 0.9732, 0.5861], ["Al", 0.1743, 0.9043, 0.0077], ["O", 0.061, 0.0741, 0.3254], ["Al", 0.5759, 0.815, 0.5934], ["Al", 0.4548, 0.5138, 0.7461], ["O", 0.4469, 0.0282, 0.0053], ["O", 0.582, 0.1454, 0.6358], ["O", 0.742, 0.2895, 0.5491], ["Mg", 0.0737, 0.1008, 0.8401], ["O", 0.2647, 0.7128, 0.4298], ["O", 0.6812, 0.8765, 0.5035], ["O", 0.4342, 0.3369, 0.2159], ["O", 0.3262, 0.0193, 0.5534], ["Al", 0.7244, 0.8064, 0.0278], ["O", 0.5389, 0.561, 0.3982], ["O", 0.2095, 0.3981, 0.0972], ["O", 0.005, 0.5879, 0.0211], ["O", 0.2929, 0.976, 0.3098], ["O", 0.2136, 0.0231, 0.9207], ["O", 0.698, 0.6995, 0.2827], ["Mg", 0.6902, 0.6135, 0.4473], ["Al", 0.1951, 0.2629, 0.4998], ["O", 0.9976, 0.2419, 0.7567], ["O", 0.944, 0.7986, 0.7143], ["Mg", 0.4577, 0.5183, 0.2504], ["Mg", 0.578, 0.2028, 0.8119], ["Mg", 0.45, 0.0405, 0.664], ["O", 0.0893, 0.9824, 0.7141], ["O", 0.0639, 0.2133, 0.971], ["O", 0.0874, 0.8044, 0.9258], ["Mg", 0.3522, 0.3027, 0.7257], ["Mg", 0.7181, 0.0464, 0.5489], ["O", 0.8838, 0.083, 0.1646], ["O", 0.3955, 0.58, 0.6117], ["O", 0.1205, 0.3245, 0.3802], ["O", 0.1304, 0.1317, 0.5395], ["O", 0.2403, 0.822, 0.6422], ["Mg", 0.909, 0.8378, 0.8938], ["O", 0.6634, 0.693, 0.6359], ["Mg", 0.0194, 0.7865, 0.4098], ["Mg", 0.8088, 0.3396, 0.4087], ["O", 0.8169, 0.5041, 0.4109], ["Al", 0.7633, 0.3436, 0.9078], ["Al", 0.7366, 0.5906, 0.1766], ["O", 0.9253, 0.0105, 0.8587], ["O", 0.9246, 0.8549, 0.286], ["Mg", 0.2646, 0.3386, 0.279], ["O", 0.0607, 0.6137, 0.4249], ["O", 0.1374, 0.4193, 0.8795], ["Al", 0.9548, 0.6383, 0.732], ["O", 0.7923, 0.2479, 0.0223], ["Al", 0.1725, 0.0332, 0.2363], ["Al", 0.4347, 0.4925, 0.4824], ["Al", 0.1088, 0.647, 0.932], ["O", 0.9002, 0.4128, 0.9106], ["O", 0.8961, 0.0795, 0.5851], ["Al", 0.9291, 0.9816, 0.7049], ["O", 0.5176, 0.3722, 0.7155], ["O", 0.862, 0.7216, 0.4754], ["O", 0.1702, 0.5978, 0.2213], ["O", 0.3157, 0.2315, 0.0003], ["O", 0.7813, 0.6701, 0.055], ["Mg", 0.1715, 0.4725, 0.7203]]}, "structure_after_r2scan": {"lattice_angstrom": [[11.631, 0.098, -0.115], [0.098, 11.371, -0.196], [-0.115, -0.196, 11.694]], "sites_fractional": [["Al", 0.5902, 0.0102, 0.2961], ["Al", 0.6681, 0.9391, 0.8016], ["Mg", 0.6863, 0.6531, 0.8], ["O", 0.752, 0.2787, 0.2602], ["O", 0.3151, 0.2199, 0.4102], ["Al", 0.8411, 0.3266, 0.1487], ["Al", 0.8628, 0.5548, 0.9783], ["Al", 0.1996, 0.5918, 0.3685], ["Mg", 0.4785, 0.2589, 0.3607], ["O", 0.499, 0.0921, 0.3842], ["O", 0.9403, 0.5379, 0.6208], ["Al", 0.5973, 0.2935, 0.6037], ["O", 0.695, 0.4781, 0.9411], ["O", 0.5893, 0.5684, 0.1345], ["O", 0.6654, 0.0545, 0.9069], ["O", 0.5851, 0.8039, 0.0774], ["O", 0.0892, 0.9547, 0.1272], ["O", 0.0665, 0.9236, 0.4901], ["Mg", 0.2737, 0.6862, 0.1313], ["O", 0.8577, 0.6366, 0.8436], ["Al", 0.9276, 0.5792, 0.4794], ["O", 0.3291, 0.4602, 0.8079], ["Mg", 0.063, 0.4929, 0.148], ["O", 0.7305, 0.2677, 0.7852], ["O", 0.5221, 0.8746, 0.2749], ["Al", 0.8048, 0.1346, 0.2847], ["O", 0.4154, 0.6854, 0.2238], ["O", 0.835, 0.4808, 0.1341], ["O", 0.4531, 0.7985, 0.5146], ["Mg", 0.1204, 0.8136, 0.7506], ["O", 0.1001, 0.63, 0.7768], ["Mg", 0.8381, 0.0832, 0.9903], ["O", 0.244, 0.6143, 0.9818], ["Al", 0.4353, 0.3103, 0.0662], ["O", 0.9892, 0.3245, 0.189], ["Mg", 0.7795, 0.8388, 0.3641], ["Mg", 0.8018, 0.7992, 0.6063], ["Mg", 0.4431, 0.8993, 0.1009], ["O", 0.5468, 0.9056, 0.7142], ["O", 0.4258, 0.4545, 0.0142], ["Al", 0.5601, 0.731, 0.2079], ["Al", 0.1761, 0.2531, 0.0642], ["O", 0.5056, 0.3553, 0.4966], ["O", 0.6151, 0.0672, 0.1633], ["Mg", 0.8538, 0.2381, 0.6712], ["Al", 0.5795, 0.0984, 0.0252], ["O", 0.1919, 0.181, 0.1934], ["O", 0.5476, 0.2442, 0.9889], ["O", 0.9114, 0.1958, 0.3902], ["Al", 0.0219, 0.3277, 0.8776], ["Al", 0.2711, 0.4633, 0.9568], ["Al", 0.3428, 0.0983, 0.9204], ["O", 0.289, 0.8463, 0.0809], ["Al", 0.3528, 0.0697, 0.4173], ["Mg", 0.3821, 0.811, 0.353], ["Al", 0.94, 0.9398, 0.1658], ["O", 0.7306, 0.0281, 0.3588], ["Al", 0.0055, 0.0731, 0.4701], ["O", 0.5309, 0.5989, 0.8488], ["O", 0.3163, 0.4821, 0.3796], ["Al", 0.3325, 0.7308, 0.5666], ["O", 0.8474, 0.8965, 0.0455], ["O", 0.7726, 0.9521, 0.6975], ["Al", 0.0362, 0.2305, 0.2978], ["O", 0.7141, 0.8143, 0.8747], ["O", 0.2354, 0.3509, 0.6179], ["Al", 0.5574, 0.5282, 0.9835], ["O", 0.3968, 0.147, 0.7904], ["Al", 0.1786, 0.974, 0.5869], ["Al", 0.1737, 0.906, 0.0081], ["O", 0.0652, 0.077, 0.3263], ["Al", 0.5789, 0.8137, 0.5913], ["Al", 0.4518, 0.5154, 0.7467], ["O", 0.4489, 0.0255, 0.9978], ["O", 0.5775, 0.1426, 0.6371], ["O", 0.7371, 0.2817, 0.5509], ["Mg", 0.0732, 0.0988, 0.8417], ["O", 0.2666, 0.7147, 0.4311], ["O", 0.6803, 0.8756, 0.5023], ["O", 0.4327, 0.3345, 0.2168], ["O", 0.3241, 0.0193, 0.5531], ["Al", 0.7227, 0.8089, 0.0248], ["O", 0.5384, 0.5589, 0.3966], ["O", 0.208, 0.4014, 0.0987], ["O", 0.0068, 0.5919, 0.0213], ["O", 0.2932, 0.9724, 0.3114], ["O", 0.2136, 0.0215, 0.9209], ["O", 0.6975, 0.6995, 0.2814], ["Mg", 0.6894, 0.6145, 0.4415], ["Al", 0.1946, 0.2634, 0.5006], ["O", 0.9969, 0.2388, 0.7577], ["O", 0.9437, 0.7985, 0.7121], ["Mg", 0.4591, 0.516, 0.2483], ["Mg", 0.5786, 0.2052, 0.8138], ["Mg", 0.4482, 0.0365, 0.6645], ["O", 0.0876, 0.9824, 0.7118], ["O", 0.0651, 0.216, 0.9719], ["O", 0.0872, 0.8059, 0.9238], ["Mg", 0.353, 0.3012, 0.7262], ["Mg", 0.7156, 0.0478, 0.5496], ["O", 0.8819, 0.0843, 0.1669], ["O", 0.3983, 0.5821, 0.612], ["O", 0.1199, 0.3272, 0.3838], ["O", 0.1284, 0.1346, 0.5421], ["O", 0.2434, 0.8243, 0.6465], ["Mg", 0.9069, 0.8359, 0.8911], ["O", 0.6682, 0.6905, 0.6326], ["Mg", 0.0195, 0.7848, 0.4038], ["Mg", 0.8026, 0.3382, 0.4153], ["O", 0.8169, 0.5031, 0.409], ["Al", 0.7669, 0.3438, 0.909], ["Al", 0.7389, 0.5922, 0.1725], ["O", 0.9265, 0.0097, 0.8591], ["O", 0.9228, 0.8557, 0.2828], ["Mg", 0.2622, 0.3348, 0.2816], ["O", 0.0624, 0.6099, 0.4278], ["O", 0.1401, 0.4181, 0.8781], ["Al", 0.9534, 0.6375, 0.7309], ["O", 0.7953, 0.2505, 0.0228], ["Al", 0.1742, 0.0321, 0.2365], ["Al", 0.4364, 0.4949, 0.4806], ["Al", 0.1074, 0.6467, 0.9313], ["O", 0.9013, 0.4141, 0.9087], ["O", 0.8958, 0.0722, 0.5821], ["Al", 0.9284, 0.9802, 0.7055], ["O", 0.5164, 0.3703, 0.718], ["O", 0.8657, 0.7256, 0.4705], ["O", 0.1665, 0.6069, 0.2256], ["O", 0.3157, 0.2331, 0.9993], ["O", 0.7814, 0.6721, 0.0549], ["Mg", 0.173, 0.4719, 0.7234]]}, "run_times": ["r²SCAN and HSE06 on the channel's crystal in our DFT code (8 atoms): 26 s on 16 vCPUs (Intel Xeon).", "melt, quench and vibrations of the glass with PET-MAD, 6 runs (131 atoms): 1,795 to 3,274 s each on 4 vCPUs (AMD EPYC, Intel Xeon).", "r²SCAN relaxation of the glass in our DFT code, 6 runs (131 atoms): 74 to 202 s each on 16 vCPUs (AMD EPYC, Intel Xeon).", "levels of the glass in our DFT code, once with HSE06 and twice with dielectric-dependent PBE0, 6 runs (131 atoms): 227 to 406 s each on 16 vCPUs (AMD EPYC).", "melt and quench of the insulator on the channel with PET-MAD, 10 runs (242 atoms): 695 to 1,437 s each on 16 vCPUs (AMD EPYC, Intel Xeon).", "r²SCAN relaxation of the stack in our DFT code, 10 runs (242 atoms): 74 to 176 s each on 16 vCPUs (AMD EPYC)."]}